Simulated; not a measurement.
{"property": "core-level binding energies and their shifts (XPS)", "surface": "amorphous SiO₂ with 4.1 OH per nm²", "species": "SiMe3(NHSiMe3) (hexamethyldisilazane), adsorbed whole. No atom of it is within bonding distance of the surface. It accepts 1 hydrogen bond.", "structure_from": "r²SCAN+rVV10 in our DFT code relaxed it, after a search with a learned potential. It's the lowest structure found in which the adsorbate stays whole, and its reactions, which may lead lower, weren't searched for. In that functional it lies at -1.15 eV from the clean slab and the free adsorbate.", "series": ["Core levels after adsorption of trimethylsilyl compounds, Me3SiX, on amorphous SiO₂ with 4.1 OH per nm², changing the group X", "Core levels after adsorption of SiMe3(NHSiMe3) on hydroxylated amorphous oxides, changing the oxide", "Core levels after adsorption of SiMe3(NHSiMe3) on hydroxylated SiO₂, changing its form and face", "Core levels after adsorption of SiMe3(NHSiMe3) on the metals, nitrides and oxides that meet in selective deposition, changing the surface", "Core levels after adsorption of SiMe3(NHSiMe3) on amorphous SiO₂, changing how the surface is ended"], "slab": "The slab was cut from a glass that the learned potential PET-MAD-S 1.6 quenched from the melt, and that r²SCAN+rVV10 relaxed to zero stress. Its lower part is held, and the cut bonds there are capped with H or OH. That potential chose which silanols to condense, and annealed the top, and r²SCAN+rVV10 then chose among several forms. Here its cell has 60 O, 31 Si, 31 H, 6 C and N in all, on 1.45 nm², which makes 0.69 of the added species per nm². This is one patch of 1.5 nm² of one glass, whose sites differ from each other and from other patches'. It has strained small rings, and hollows about 5 Å deep. The clean face is metastable, as a rearranged form of a slab of 101 atoms lies about 1.6 eV lower in r²SCAN+rVV10.", "definition": "A binding energy is the energy that takes one electron out of that atom's core shell, with the other electrons relaxed and the nuclei held, as in the main line of an X-ray photoelectron spectrum (XPS). It counts from the clean face's vacuum level, with the substrate's own lines held where they are on the clean face, as spectra are aligned in practice. A measured spectrum counts from the sample's Fermi level, and so lies several eV lower, so it's the distances between the lines here, the substrate's included, that compare with one. A shift is this line less the other, so that a positive one is a higher binding energy. Its initial-state part is the change in the depth of the shell's Kohn–Sham level without a hole, and its final-state part is the rest, which is negative where the hole is better screened. Satellites, multiplets and vibrations are left out.", "method": "Plane-wave PAW DFT in VASP 6.6.1, in r²SCAN, HSE06 and PBEsol, all on that one structure, with a cutoff of 450 eV, real-space projectors, Gaussian smearing of 0.05 eV, the Γ point, and the Coulomb kernel cut off across the vacuum. The PAW files are O, Si_GW, H, C and N_GW. Each energy is the difference of two self-consistent total energies, with and without the hole (ΔSCF). The hole is spherical and has no spin, and the rest of the core is frozen. The runs have no spin. The electron leaves the slab. Our own classical correction turns the thin slab, with a hole in every cell, into a thick solid with one hole. It treats the hole as a charge in a layered dielectric (after Komsa and Pasquarello, Phys. Rev. Lett. 110, 095505, 2013), whose permittivity is the slab's own answer to a field in r²SCAN. With a hole the bands' fillings are held, with few or no empty bands, so VASP's warnings of too few bands and of their order are expected. The energy is minimised until a step gains under 3 meV, or for at most 16 steps (twice, if those still gain over 30), in PBEsol from the ground state's orbitals, and then in each other functional from the last one's. That aims at the state which grows out of the ground state, though where the hole pulls an empty level down, electrons can drift into it. Charges are Bader's, from critic2, and count the hole's own. They're only a rough guide to a shift, since a hole makes its atom's basin swell, and the border between two atoms of one element moves easily. So a species' gain of Bader electrons overstates what the hole draws from the slab, most of all where its atom is bonded to the surface. A bond here is a distance within about 0.4 Å of the sum of two covalent radii.", "scale": "The calculation gives only differences, so each functional is made to match one measured line of each element, which no shift depends on: Si 2p3/2 at 107.1 eV in SiH4 gas (our estimate from the 107.3 eV that Ozaki et al., 2016 give for Si 2p, which we take for the doublet's centre); N 1s at 405.52 eV in NH3 gas (as given by Jana and Herbert, 2023); C 1s at 290.84 eV in CH4 gas (as given by Wang and Chong, 2025); O 1s at 539.9 eV in H2O gas (as given by Ozaki et al., 2016).", "known_errors": "Our lab check was on OH, water and small molecules on oxides, half of them on TiO₂. r²SCAN missed 14 measured shifts between two lines of one element in one sample by 0.30 eV on average, or 11% of their mean size (HSE06 by 0.31 eV and PBEsol by 0.29 eV), and by 1.1 at most, and had the right sign in 14 of the 14 of 0.2 eV or more. It missed 4 distances between lines of unlike elements by 0.34 eV on average, or 0.16% (HSE06 by 0.26 eV and PBEsol by 0.53 eV), and by 0.5 at most. That met our own marks. It had no case like this one, with such a species on this sort of substrate, so these values' errors may be larger. On the molecules by which we chose the PAW files, r²SCAN's shifts differed on average from those of all-electron PySCF, whose whole core relaxes, by 0.18 eV for Si (7%; 6 molecules; 0.11 eV in the final-state part alone), 0.04 eV for N (1%; 8 molecules; 0.02 eV in the final-state part alone), 0.05 eV for C (1%; 10 molecules; 0.03 eV in the final-state part alone) and 0.03 eV for O (2%; 8 molecules; 0.05 eV in the final-state part alone). In tests on a few insulators and semiconductors, a line moved by 0.03 eV on average and 0.16 at most with the holes twice as far apart, at the same coverage (21 holes, in PBEsol); by 0.03 eV on average and 0.10 at most with a thicker slab (9 holes, in PBEsol); by 0.01 eV on average and 0.08 at most with a finer k-mesh (15 holes, in PBEsol); by 0.03 eV on average and 0.13 at most with a cutoff of 600 eV and exact projectors (9 holes, in r²SCAN). Between our thin slabs of one compound, the distance of the substrate's own lines from each other varies by up to about 0.4 eV (0.7 in SrTiO₃). No shift of a surface species from a free molecule was checked against measurements, and such a one also has the error of the face's vacuum level. The lines are for this coverage, and include the field of the species in the other cells. In three PBEsol tests outside metals, a quarter of the coverage moved a line by 0.14 to 0.37 eV, or 14 to 27% of the species' change to the vacuum level. A line also depends on its structure: bonds 0.02 Å shorter moved one molecule's Hf 4f by 0.22 eV.", "substrate": {"about": "Its own lines are of a hole on one atom near the clean slab's middle, which is only 5 Å under its outermost atoms, moved by their initial-state shifts to the mean of that element's atoms there.", "binding_energy_eV": {"Si 2p3/2": {"r²SCAN": 108.86, "HSE06": 108.91, "PBEsol": 108.59}, "O 1s": {"r²SCAN": 538.2, "HSE06": 538.17, "PBEsol": 538.16}}, "standard_deviation_of_those_atoms'_levels_in_r²SCAN_eV": {"Si": 0.18, "O": 0.16}, "electronic_permittivity_in_the_slab's_middle_in_r²SCAN": 2.3, "change_of_the_vacuum_level_from_the_clean_face's_in_r²SCAN_eV": -0.3}, "lines": [{"line": "Si 2p3/2", "atom": "Si1", "which_is": "Si in SiMe3(NHSiMe3) (which has no bond to the surface), bonded to N and 3 C", "atoms_like_it_with_itself": 2, "bond_lengths_ang": {"N": [1.78], "C": [1.86, 1.87, 1.87]}, "height_over_the_clean_face's_outermost_heavy_atom_ang": 0.5, "binding_energy_eV": {"r²SCAN": 105.78, "HSE06": 105.79, "PBEsol": 105.72}, "shifts": [{"from": "the substrate's own line", "eV": {"r²SCAN": -3.08, "HSE06": -3.12, "PBEsol": -2.86}, "initial-state_part_in_r²SCAN_eV": -2.67, "final-state_part_in_r²SCAN_eV": -0.41}, {"from": "free SiMe3(NHSiMe3)'s Si bonded to N and 3 C", "eV": {"r²SCAN": -0.11, "HSE06": -0.12, "PBEsol": -0.16}, "initial-state_part_in_r²SCAN_eV": 0.54, "final-state_part_in_r²SCAN_eV": -0.65}], "in_r²SCAN": {"bader_charge_without_and_with_the_hole_e": [2.86, 2.1], "species'_gain_of_bader_electrons_with_the_hole": 0.06, "range_of_the_like_atoms'_initial-state_shifts_from_this_one_eV": [0.0, 0.06], "correction_for_the_hole's_images_already_included_eV": 2.41}}, {"line": "N 1s", "atom": "N2", "which_is": "N in SiMe3(NHSiMe3) (which has no bond to the surface), bonded to H and 2 Si", "atoms_like_it_with_itself": 1, "bond_lengths_ang": {"H": [1.02], "Si": [1.77, 1.78]}, "hydrogen_bonds": ["accepted from O, 1.73 Å from the H"], "height_over_the_clean_face's_outermost_heavy_atom_ang": 1.1, "binding_energy_eV": {"r²SCAN": 403.47, "HSE06": 403.47, "PBEsol": 403.52}, "shifts": [{"from": "free SiMe3(NHSiMe3)'s N bonded to H and 2 Si", "eV": {"r²SCAN": 0.36, "HSE06": 0.35, "PBEsol": 0.33}, "initial-state_part_in_r²SCAN_eV": 1.06, "final-state_part_in_r²SCAN_eV": -0.7}], "in_r²SCAN": {"bader_charge_without_and_with_the_hole_e": [-1.91, -1.53], "species'_gain_of_bader_electrons_with_the_hole": 0.1, "correction_for_the_hole's_images_already_included_eV": 2.44}}, {"line": "C 1s", "atom": "C3", "which_is": "C in SiMe3(NHSiMe3) (which has no bond to the surface), bonded to 3 H and Si", "atoms_like_it_with_itself": 6, "bond_lengths_ang": {"H": [1.09, 1.09, 1.09], "Si": [1.87]}, "height_over_the_clean_face's_outermost_heavy_atom_ang": 0.8, "binding_energy_eV": {"r²SCAN": 289.25, "HSE06": 289.26, "PBEsol": 289.24}, "shifts": [{"from": "free SiMe3(NHSiMe3)'s C bonded to 3 H and Si", "eV": {"r²SCAN": -0.34, "HSE06": -0.35, "PBEsol": -0.39}, "initial-state_part_in_r²SCAN_eV": 0.33, "final-state_part_in_r²SCAN_eV": -0.67}], "in_r²SCAN": {"bader_charge_without_and_with_the_hole_e": [-0.7, -1.4], "species'_gain_of_bader_electrons_with_the_hole": 0.05, "range_of_the_like_atoms'_initial-state_shifts_from_this_one_eV": [-0.05, 0.14], "correction_for_the_hole's_images_already_included_eV": 2.42}}], "agreement_of_the_functionals": {"shifts_whose_sign_they_agree_on": 4, "shifts_whose_sign_they_disagree_on": 0, "their_mean_span": "0.10 eV, or 10% of the shifts' mean size"}, "clean_face's_top_atoms'_binding_energies_in_r²SCAN_eV": ["Si bonded to 4 O, 1.7 Å deep: 108.88"], "structure": {"about": "In Å, with z along the outward normal. The atoms with lines are numbered, and the rest of the species and the slab's nearest atoms follow.", "cell_ang": [[12.048, 0.0, 0.0], [-0.184, 12.041, 0.0], [0.0, 0.0, 24.0]], "atoms": ["Si1 0.00 0.00 0.00", "N2 0.26 -1.67 0.54", "C3 -1.74 0.60 0.31", "C 0.31 0.08 -1.84", "H -0.44 -0.49 -2.38", "H 0.24 1.12 -2.17", "H 1.29 -0.30 -2.14", "H -2.50 0.07 -0.28", "H -1.80 1.66 0.03", "H -2.03 0.53 1.36", "C 1.17 1.01 1.04", "H 2.21 0.70 0.92", "H 0.90 0.92 2.09", "H 1.13 2.07 0.77", "C -0.13 -4.53 1.04", "Si -0.94 -2.96 0.45", "C -2.43 -2.64 1.54", "C -1.54 -3.06 -1.31", "H 0.81 -4.73 0.52", "H -0.78 -5.39 0.90", "H 0.09 -4.46 2.11", "H -2.14 -2.42 2.57", "H -3.03 -1.80 1.19", "H -3.06 -3.53 1.57", "H -2.26 -3.87 -1.41", "H -0.73 -3.23 -2.02", "H -2.05 -2.14 -1.61", "H 0.66 -1.65 1.48", "H 1.76 -2.09 -0.21", "H 3.41 -0.74 -0.92", "O 1.80 -4.36 -1.83", "O 2.69 -2.30 -3.22", "O 2.71 2.28 -1.37", "O 2.69 -2.22 -0.59", "O -1.50 -5.55 -3.47", "O 6.82 0.17 -0.87", "O 4.05 -0.01 -1.10", "O -2.74 -0.53 -4.06", "H -5.11 -3.46 -0.46", "O 3.51 0.92 -3.56", "O 0.32 -6.45 -1.78", "O 7.77 2.63 -1.28", "O -5.19 -4.29 -0.94", "O 9.57 2.10 -3.03", "Si 3.83 1.31 -2.00", "O -2.49 -3.19 -4.51", "H 2.66 3.22 -1.60", "O -0.30 1.92 -5.15", "O 1.97 2.88 -4.23", "Si 1.69 -5.86 -2.37", "Si 8.76 3.35 -2.33", "Si -2.44 -4.82 -4.58"]}, "run_times": ["the ground state of a slab in VASP, in PBEsol and then r²SCAN and then HSE06, with its answer to a field (129 atoms): 592 s on 16 vCPUs (AMD EPYC).", "a core hole of a slab in VASP, in PBEsol and then r²SCAN and then HSE06, 3 runs (129 atoms): 317 to 631 s each on 16 vCPUs (AMD EPYC, Intel Xeon)."]}